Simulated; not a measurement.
{"formula": "Bi2CdGeO6", "space_group": "Pbcn", "property": "refractive index and optical absorption", "method": {"name": "r²SCAN by independent particles, moved to HSE06's gap, without excitons, local fields, phonons or spin–orbit coupling", "program": "dft", "known_error": "In our tests on 54 crystals with direct gaps over 1.2 eV, it missed the refractive index measured below the gap by 3% on average, while Abbe numbers were about a quarter too high, and absorption near the edge was often only half the measured."}, "notes": ["If p, d or f levels of Bi form a band edge, spin–orbit coupling mixes them, which can brighten a weak or forbidden transition, though not one that parity forbids, and can shrink the spread between polarisations.", "The onsets share the error of HSE06's gap. In our tests on 56 compounds of Tl, Pb or Bi, HSE06 without spin–orbit coupling missed the measured gap by 0.5 eV on average, and was usually too wide.", "The remaining notes are on the crystal's structure and ground state.", "The gap of an oxide of Zn, Cd, In or tetravalent Sn in r²SCAN is often half the real one.", "With spin–orbit coupling a gap in r²SCAN is usually too narrow, so it needn't be nearer the real one than the gap without."], "caution": "Some of these results are doubtful; see the notes after them.", "values": {"refractive_index_at_long_wavelengths": 2.13, "electronic_permittivity": 4.53, "refractive_index_at_589_nm": 2.2, "refractive_index_at_589_nm_by_polarisation": {"along a": 2.21, "along b": 2.15, "along c": 2.25}, "birefringence_at_long_wavelengths": 0.089, "birefringence_at_589_nm": 0.1, "abbe_number": 21, "onset_of_direct_absorption_at_1_per_μm_eV": 3.66, "onset_above_band_gap_eV": 0.51, "onset_of_direct_absorption_at_10_per_μm_eV": 4.55, "direct_absorption_at_589_nm_per_μm": 0, "efficiency_of_an_ideal_solar_cell_0.5_μm_thick_by_direct_absorption_percent": 0.7}, "structure": {"cell": {"a": 10.507, "b": 10.136, "c": 5.629}, "sites": [["Bi", "8d", 0.2416, 0.1094, 0.2113], ["Cd", "4c", 0, 0.3887, 0.25], ["Ge", "4c", 0, 0.8481, 0.25], ["O", "8d", 0.0732, 0.2492, 0.5314], ["O", "8d", 0.1227, 0.0529, 0.8699], ["O", "8d", 0.1474, 0.4713, 0.0094]], "relaxed_in": "r²SCAN", "starting_structure": "a calculated one from the Materials Project"}, "ground_state": {"method": "r²SCAN", "program": "dft", "energy_above_hull_meV_per_atom": 0, "magnetic_order": "none"}, "notes_on_the_results": {"notes": ["Every transition is moved up by 0.71 eV, which makes the least direct gap 3.16 eV, as in HSE06. That is also its band gap.", "The transition across r²SCAN's least direct gap, at Γ, is forbidden or nearly so: its Kane energy 2|p|²/m is under 0.01 eV. The first transition at that point whose mean Kane energy is 1 eV or more lies 0.47 eV higher.", "Direct absorption that is under 1 per μm, but can still matter in a thick piece, begins at the least direct gap of 3.16 eV.", "Some polarisation reaches 1 per μm at 3.63 eV, and at 4.12 eV all of them do, a spread of 0.49 eV. By axis, it is first reached at 3.63 eV along a, 4.08 eV along b and 4.12 eV along c.", "Up to 10 eV, the mean ε₂, smoothed by 0.1 eV, has a peak of 5.9 at 6.1 eV.", "Sunlight (AM1.5G) offers 1.2 mA/cm² above the band gap of 3.16 eV, of which a film 500 nm thick on a mirror, with no reflection at its front, absorbs 0.3. With only the radiative loss of a perfect absorber with that gap, a film's efficiency would be 0.7%.", "Spin–orbit coupling, which is left out, narrows the least direct gap by 0.19 eV, and may move the onsets by as much.", "The remaining notes are on the crystal's structure and ground state.", "The ground state's band edges weren't searched for again with spin–orbit coupling, so its gap with that may be too wide."]}, "run_times": {"this_property": ["HSE06 single point with band energies (40 atoms, 16 k-points, bands at 1 k-point): 44 s on 32 vCPUs (AMD EPYC).", "r²SCAN single point with independent-particle optics (40 atoms, 45 k-points, 325 bands, k·p interpolation between the k-points): 87 s on 16 vCPUs (AMD EPYC).", "r²SCAN single point with independent-particle optics (40 atoms, 45 k-points, 1 k-point for the optics, 58 empty bands): 29 s on 16 vCPUs (AMD EPYC).", "Together these used 54 vCPU-minutes."]}}